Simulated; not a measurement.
{"formula": "Sr2MnRh3Ge4", "space_group": "P-4m2", "property": "Bader charges", "method": {"name": "r²SCAN, with Bader's analysis of the density", "program": "our DFT code", "known_error": "In our tests on over 100 crystals, our DFT code's and VASP's mean charges of an element differed by 0.01 e in the median, and by about 0.3 e at most, in perchlorates, where our DFT code's match a calculation with all the electrons."}, "notes": ["Sites are numbered by element in the order of the structure's list, and are given only where an element's atoms differ by 0.05 e or more.", "A Bader charge is not an oxidation state: in a salt it's usually smaller, and in an alloy it also counts how the atoms share the space.", "Our own script averages the atoms' charges, and gives any maximum of the density on a bond between two like atoms of a non-metal or metalloid to those atoms.", "Electrons between the atoms, as in an electride, count as an atom's unless the density has a maximum there.", "The remaining notes are on the crystal's structure and ground state.", "r²SCAN can give a metal moments that are too large, or that the real one lacks, and can choose the wrong order."], "caution": "The crystal's structure or ground state is in some doubt; see the notes after the results.", "structure": {"cell": {"a": 4.29, "c": 10.38}, "sites": [["Sr", "2g", 0, 0.5, 0.2532], ["Mn", "1a", 0, 0, 0], ["Rh", "1b", 0.5, 0.5, 0], ["Rh", "2g", 0, 0.5, 0.6213], ["Ge", "1c", 0.5, 0.5, 0.5], ["Ge", "1d", 0, 0, 0.5], ["Ge", "2g", 0, 0.5, 0.8699]], "relaxed_in": "r²SCAN", "starting_structure": "a calculated one from the Alexandria database"}, "values": {"mean_charges_e": {"Sr": 1.39, "Mn": 0.55, "Rh": -0.84, "Ge": -0.2}, "charges_of_unlike_sites_e": {"Rh1": -0.76, "Rh2": -0.88, "Ge1": 0.13, "Ge2": 0.14, "Ge3": -0.53}, "mean_basin_volumes_Å3": {"Sr": 17.6, "Mn": 14.4, "Rh": 21.7, "Ge": 19.1}}, "ground_state": {"method": "r²SCAN", "program": "our DFT code", "energy_above_hull_meV_per_atom": 131, "magnetic_order": "ferromagnetic", "kind_of_order_is_decided_in_this_method": false}, "notes_on_the_results": {"notes": ["The remaining notes are on the crystal's structure and ground state.", "The magnetic order is undecided, since the lowest states are too close to rank with confidence."]}, "run_times": {"this_property": ["Our DFT code, r²SCAN single point with Bader charges (10 atoms, 512 k-points, spin-polarised): 22 s on 16 vCPUs (AMD EPYC)."]}}